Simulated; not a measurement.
{"subject": "A step of wet etching: the Si–H bond of SiH₂(SiH₃)–H, attacked in water by HF with H₃O⁺, with 3 further water molecules", "context": "The cluster is a free molecule that stands for one site of silicon, with no lattice to hold it. The etchant is met in acidified HF. Clusters and etchants are crossed systematically, so this needn't be a workable etch, and one step's rate isn't a film's etch rate.", "cluster_smiles": "[SiH3][SiH2:1][H:2]", "etchant_smiles": "[FH:3].[OH3+]", "numbered_atoms": "1 is the centre, 2 leaves it, and 3 or an atom like it attacks. Protons on N, O, S and halogens are free to move, so the names are of the starting forms.", "total_charge": 1, "method": {"search": "A learned potential (OrbMol-v2), with a correction for the solvent that we fitted to DFT, searched at random for the complexes, intermediates and saddles, with protons passing directly or by way of the other molecules. It kept only paths on which the named etchant breaks the named bond, though a water may bind the centre too, and which leave the cluster's other bonds whole. So an attack by another of the molecules, on another bond or on a capping group may be faster. Most of that search ran on a quicker network that we taught to copy the potential, which then refined the lowest. All structures are closed shells, so no path by way of radicals, or of the solid's own electrons and holes, was searched.", "structures_and_vibrations": "B3LYP-D4 in PySCF, in a C-PCM continuum of water with SMD's radii (but at least 2 Å for metals), then converged the lowest candidates, followed each saddle downhill to both its ends by relaxations in short steps, and gave the vibrations, by differences of its forces. Its basis is def2-SVP on H to F, and def2-TZVP on heavier atoms without the main groups' f functions, with diffuse functions on N, chalcogens and halogens. Every structure, vibration and energy here is from DFT or beyond. ", "energies": "Final energies are single points by PySCF, in the def2-TZVPD basis with density fitting, in SMD's continuum of water at 25 °C, with SMD18's radii for Br and I and at least 2 Å for each metal. Elements past Kr have def2's scalar-relativistic core potentials, and there is no other relativity, no spin–orbit coupling and no counterpoise correction. The second continuum is C-PCM, with 1.2 times the van der Waals radii (1.32 Å for H, and at least 2.4 Å for metals) and no surface tensions. The values in a vacuum are on the same structures. There most ions with two or more negative charges don't bind their last electrons, which only the basis holds in. CCSD(T) is a composite estimate of its basis limit in a vacuum, with ωB97M-V's solvation energy added: Hartree–Fock in quadruple zeta, MP2's correlation extrapolated from triple and quadruple zeta (both by PySCF), and Psi4's DLPNO-CCSD(T) less its local MP2 in triple zeta, with its normal cut-offs, but for a tight one on pairs and looser ones on triples. The bases are jun-cc-pV(n+d)Z for H, B to F and Al to Cl, cc-pwCVnZ for the d block, and aug-cc-pwCVnZ less its highest diffuse shell for the heavier p block, with core potentials from Cu on. The d block's outer cores and the heavier p block's d shells are correlated, and other cores are frozen. On 14 small reactions of ours, the local approximation was 0.014 eV (0.6% of their mean size) from canonical CCSD(T) on average, and at most 0.04 eV (3%), and bound every complex a little too weakly.", "charges_and_bond_orders": "Charges, Wiberg's bond orders (both in intrinsic atomic orbitals) and frontier levels are ωB97M-V's in SMD. Atoms are numbered by their lines in that point's own structure, and angles are in degrees.", "free_energies": "A free energy adds to each method's energy the zero-point and thermal terms of a rigid rotor and harmonic oscillator, with Grimme's free-rotor entropy for soft modes, at 1 mol/L. Each state is the lowest arrangement that was found for it, with no symmetry number or entropy of conformers, so values are for one bond. Changes of conformer and of hydrogen bonds, the moves of protons away from an intermediate's centre or within the reactants' and products' complexes, and a metal's uptake of water are all taken to be fast.", "barriers_and_rates": "The barrier is the largest rise in free energy along the path, from the separate reactants, their complex, or any intermediate that is reached before that rise's top. B3LYP-D4, with estimated thermal terms, judges which minima off the path are so reached. But where such a minimum seemed deep enough to raise the barrier, and its way in lay within about 30 kJ/mol of that top, ωB97M-V at 25 °C settles it for all methods. Every method's barrier is along the path that is lowest by ωB97M-V, which needn't be its own lowest. Rates are Eyring's, with no tunnelling or recrossing. The continuum is that of pure water at 25 °C at every temperature, which is a rough stand-in for a hot or concentrated bath, and its own entropy is counted in the energy. Bringing molecules together costs a gas's entropy here, so a barrier from the separate reactants probably grows too fast with temperature, by roughly 15 kJ/mol in 100 K, and these rates give no reliable activation energy."}, "known_errors": "These calculations missed their check against measurements, in every method. On 31 measured rates of molecules in water, ωB97M-V's barriers are 13 kJ/mol (17%) off on average, which is over a hundredfold in rate. It orders 49 of 53 clearly different pairs of molecules' rates rightly, but its differences are about as far off as the measured ones are large. Against 19 etch rates of Si, Ge and their compounds, each taken as one site's barrier, it's 27 kJ/mol (30%) off, and orders only 16 of 21 clear pairs rightly, so it doesn't predict selectivities. Its 22 activation energies are 30 kJ/mol (51%) too low on average. No molecule tested an oxidation, fluoride's attack on Si, or any bond of Si or Ge but Si–O, and nothing tested HfO₂, ZrO₂, a low-k film or any III–V compound but AlN. For Si–Si and Si–H bonds, ωB97M-V's barriers are 4 kJ/mol (5%) off on average against five etch rates of silicon, in baths with no oxidant. In our own tests, three new searches in place of the one, with an earlier and less thorough way of following them up, moved 102 barriers by 4 kJ/mol (6%) on average, 13 of them by over 10, and by at most 26. Converging and vibrating the structures again in a triple-zeta basis on every atom moved 21 smaller cases' barriers by 1.2 kJ/mol (1.4%) on average, and by at most 4. The forces leave out the grid's response. Adding it, on a finer grid, moved 34 structures' free energies by 0.3 kJ/mol on average (0.4% of a typical barrier), and by at most 3.", "separate_reactants": {"about": "The zero of every level is the cluster alone at 1 mol/L, and the etchant together with its waters at 1 mol/L, each in the continuum. That leaves out the coming together of HF and H₃O⁺ from a dilute bath, whose free energy is +21 kJ/mol by ωB97M-V at 1 mol/L, from three waters round each.", "cluster": {"centre": "Si2", "centre's_charge": 0.39, "centre's_neighbours": [{"atoms": "Si2–H6", "group": "H, which leaves", "length_ang": 1.487, "bond_order": 0.96, "charge": -0.13}, {"atoms": "Si2–Si1", "group": "SiH₃", "length_ang": 2.348, "bond_order": 1.01, "charge": 0.39, "angle_from_the_leaving_atom": 110}, {"atoms": "Si2–H7", "group": "H", "length_ang": 1.487, "bond_order": 0.96, "charge": -0.13, "angle_from_the_leaving_atom": 109}, {"atoms": "Si2–H8", "group": "H", "length_ang": 1.487, "bond_order": 0.96, "charge": -0.13, "angle_from_the_leaving_atom": 109}], "highest_filled_eV": -10.248, "lowest_empty_eV": 1.155}, "etchant_with_its_waters": {"molecules": "HF + H₃O⁺ + 3 H₂O", "highest_filled_eV": -12.274, "imaginary_modes_counted_as_real_per_cm": ["30i"]}}, "mechanism": "direct: no adduct of the new group was found to lie on the path", "lowest_path_found": [{"point": "the reactants' complex", "molecules": "Si₂H₆ + HF + H₃O⁺ + 3 H₂O", "free_energy_at_25_C_kJ_per_mol": {"ωB97M-V": 32.4, "PBE0-D3(BJ)": 29.1, "r²SCAN-D4": 32.0, "LC-ωPBE-D3(BJ)": 30.2, "CCSD(T)": 34.8, "ωB97M-V in C-PCM": 40.3}, "energy_without_thermal_terms_by_ωB97M-V_kJ_per_mol": -15.5, "centre": "Si2", "centre's_charge": 0.39, "centre's_neighbours": [{"atoms": "Si2–H3", "group": "H, which leaves", "length_ang": 1.486, "bond_order": 0.96, "charge": -0.13}, {"atoms": "Si2–Si1", "group": "SiH₃", "length_ang": 2.348, "bond_order": 1.01, "charge": 0.39, "angle_from_the_leaving_atom": 110}, {"atoms": "Si2–H12", "group": "H", "length_ang": 1.486, "bond_order": 0.96, "charge": -0.13, "angle_from_the_leaving_atom": 109}, {"atoms": "Si2–H13", "group": "H", "length_ang": 1.487, "bond_order": 0.97, "charge": -0.12, "angle_from_the_leaving_atom": 109}], "imaginary_modes_counted_as_real_per_cm": ["14i"]}, {"point": "saddle 1", "what": "Between the two ends of its descents, Si2–F4 forms, Si2–H3 breaks, H14 moves from O5 to O6, H15 moves from O8 to H3 and H22 moves from F4 to O5.", "unstable_mode_per_cm": "896i", "that_mode_mostly_changes": ["H3–H15", "O8–H15"], "free_energy_at_25_C_kJ_per_mol": {"ωB97M-V": 99.1, "PBE0-D3(BJ)": 95.5, "r²SCAN-D4": 88.2, "LC-ωPBE-D3(BJ)": 101.3, "CCSD(T)": 108.9, "ωB97M-V in C-PCM": 110.1}, "energy_without_thermal_terms_by_ωB97M-V_kJ_per_mol": 45.8, "centre": "Si2", "centre's_charge": 0.68, "centre's_neighbours": [{"atoms": "Si2–H3", "group": "H, which leaves", "length_ang": 1.706, "bond_order": 0.46, "charge": -0.26}, {"atoms": "Si2–Si1", "group": "SiH₃", "length_ang": 2.345, "bond_order": 0.98, "charge": 0.35, "angle_from_the_leaving_atom": 85}, {"atoms": "Si2–F4", "group": "F", "length_ang": 1.805, "bond_order": 0.36, "charge": -0.62, "hydrogen_bonds_accepted": 1, "angle_from_the_leaving_atom": 179}, {"atoms": "Si2–H12", "group": "H", "length_ang": 1.482, "bond_order": 0.92, "charge": -0.15, "angle_from_the_leaving_atom": 86}, {"atoms": "Si2–H13", "group": "H", "length_ang": 1.482, "bond_order": 0.92, "charge": -0.17, "angle_from_the_leaving_atom": 89}], "other_changing_bonds": [{"atoms": "H3–H15", "length_ang": 1.059, "bond_order": 0.32}, {"atoms": "O5–H14", "length_ang": 1.09, "bond_order": 0.55}, {"atoms": "O6–H14", "length_ang": 1.37, "bond_order": 0.28}, {"atoms": "O8–H15", "length_ang": 1.173, "bond_order": 0.47}]}, {"point": "the products' complex", "molecules": "Si₂H₅F + H₃O⁺ + H₂ + 3 H₂O", "free_energy_at_25_C_kJ_per_mol": {"ωB97M-V": -44.8, "PBE0-D3(BJ)": -27.8, "r²SCAN-D4": -33.9, "LC-ωPBE-D3(BJ)": -37.5, "CCSD(T)": -45.3, "ωB97M-V in C-PCM": -42.9}, "energy_without_thermal_terms_by_ωB97M-V_kJ_per_mol": -77.6, "centre": "Si2", "centre's_charge": 0.9, "centre's_neighbours": [{"atoms": "Si2–H3", "group": "H₂, which leaves", "length_ang": 3.78, "bond_order": 0, "charge": 0.01}, {"atoms": "Si2–Si1", "group": "SiH₃", "length_ang": 2.353, "bond_order": 0.98, "charge": 0.35}, {"atoms": "Si2–F4", "group": "F", "length_ang": 1.653, "bond_order": 0.57, "charge": -0.61, "hydrogen_bonds_accepted": 0}, {"atoms": "Si2–H12", "group": "H", "length_ang": 1.48, "bond_order": 0.92, "charge": -0.15}, {"atoms": "Si2–H13", "group": "H", "length_ang": 1.478, "bond_order": 0.92, "charge": -0.16}], "imaginary_modes_counted_as_real_per_cm": ["24i"]}], "barrier": {"at_25_C_kJ_per_mol": {"ωB97M-V": 99.1, "PBE0-D3(BJ)": 95.5, "r²SCAN-D4": 88.2, "LC-ωPBE-D3(BJ)": 101.3, "CCSD(T)": 108.9, "ωB97M-V in C-PCM": 110.1}, "range_over_the_methods_kJ_per_mol": 21.9, "that_range_as_percent_of_ωB97M-V's_barrier": 22, "by_ωB97M-V_it_runs": "from the separate reactants to saddle 1", "its_parts_by_ωB97M-V_kJ_per_mol": {"energy_in_a_vacuum": 59.1, "the_continuum": -13.3, "zero_point_energy": 4.5, "thermal_enthalpy": -0.2, "minus_T_times_entropy": 49.1}, "the_same_rise_by_the_structures'_B3LYP-D4_kJ_per_mol": 112.4}, "rates": [{"celsius": 25, "barrier_by_ωB97M-V_kJ_per_mol": 99.1, "log10_of_the_rate_per_second_with_1_mol_per_L_of_etchant_with_its_parts_together": {"ωB97M-V": -4.6, "PBE0-D3(BJ)": -3.9, "r²SCAN-D4": -2.7, "LC-ωPBE-D3(BJ)": -4.9, "CCSD(T)": -6.3, "ωB97M-V in C-PCM": -6.5}}, {"celsius": 80, "barrier_by_ωB97M-V_kJ_per_mol": 108.6, "log10_of_the_rate_per_second_with_1_mol_per_L_of_etchant_with_its_parts_together": {"ωB97M-V": -3.2, "PBE0-D3(BJ)": -2.7, "r²SCAN-D4": -1.6, "LC-ωPBE-D3(BJ)": -3.5, "CCSD(T)": -4.6, "ωB97M-V in C-PCM": -4.8}}], "net_reaction": {"about": "That bond's reaction with the neutral reagent, between separate molecules in the continuum with no explicit water, each at 1 mol/L but for water, which is pure. Against eight measured equilibria, ωB97M-V's net reactions are 28 kJ/mol (109%) too favourable for the four in which HF replaces a borate's OH, and 6 (47%) off on average for the rest. Against the NBS tables (Wagman et al., J. Phys. Chem. Ref. Data 11, Suppl. 2, 1982), ωB97M-V in SMD hydrates a lone HF 14 kJ/mol (43%) too weakly, and a water 4 kJ/mol (16%) too strongly, which by itself makes the side with HF too high.", "smiles": "F + [SiH3][SiH3] >> F[SiH2][SiH3] + [H][H]", "free_energy_at_25_C_kJ_per_mol": {"ωB97M-V": -80.7, "PBE0-D3(BJ)": -71.2, "r²SCAN-D4": -85.2, "LC-ωPBE-D3(BJ)": -75.5, "CCSD(T)": -79.2, "ωB97M-V in C-PCM": -85.2}, "energy_without_thermal_terms_by_ωB97M-V_kJ_per_mol": -77.2}, "starts_in_the_search": 9512, "series": ["Si–H, with H or SiH₃ on the centre, in which what changes is the number of SiH₃ groups on the centre", "Si(SiH₃)–H, with H or OH on the centre, in which what changes is the number of OH groups on the centre", "Si(SiH₃)–H, with H or F on the centre, in which what changes is the number of F groups on the centre", "SiH₂(SiH₃)–H with each etchant"], "structures_ang": {"the separate cluster": ["Si 0.959 0.636 -0.232", "Si -0.959 -0.636 0.233", "H 0.786 1.385 -1.506", "H 1.211 1.614 0.860", "H 2.148 -0.247 -0.360", "H -1.225 -1.594 -0.873", "H -0.777 -1.407 1.492", "H -2.143 0.249 0.387"], "the reactants' complex": ["Si 2.151 1.331 1.472", "Si -0.110 1.033 2.031", "H -0.982 1.481 0.915", "F -2.849 0.013 -1.250", "O 0.495 -2.145 -0.308", "O 1.016 -0.230 -2.152", "O -2.153 -1.818 0.077", "O -0.841 1.360 -2.050", "H 2.523 0.484 0.309", "H 2.409 2.753 1.121", "H 3.020 0.963 2.621", "H -0.397 -0.398 2.312", "H -0.445 1.829 3.241", "H 0.016 0.659 -2.075", "H 0.877 -0.937 -1.467", "H 1.017 -2.038 0.505", "H -2.304 -1.635 1.019", "H -2.533 -0.813 -0.632", "H 1.858 0.197 -1.926", "H -1.170 -1.953 -0.024", "H 0.707 -3.037 -0.630", "H -0.653 2.050 -1.387", "H -1.652 0.853 -1.725"], "saddle 1": ["Si 1.263 -0.557 -1.856", "Si -0.970 0.108 -1.580", "H -0.369 1.693 -1.770", "F -1.637 -1.560 -1.406", "O -0.983 -2.822 0.701", "O 0.674 -1.444 1.887", "O 0.243 1.286 2.047", "O 0.483 2.845 -0.059", "H 1.481 -2.026 -1.753", "H 1.750 -0.113 -3.192", "H 2.114 0.105 -0.830", "H -1.813 0.396 -2.765", "H -1.480 0.498 -0.245", "H -0.262 -2.189 1.218", "H 0.014 2.239 -0.947", "H 0.393 2.284 0.780", "H -1.758 -2.954 1.277", "H 1.563 -1.580 1.521", "H 0.519 -0.466 1.883", "H 0.802 1.597 2.779", "H -0.668 1.369 2.379", "H -1.295 -2.352 -0.138", "H -0.064 3.641 0.069"], "the products' complex": ["Si -1.668 -0.837 -0.772", "Si -2.048 1.206 0.332", "H -1.233 -1.793 2.485", "F -3.272 0.923 1.408", "O 2.274 -1.691 -1.685", "O 1.454 -0.118 2.093", "O 2.075 0.482 -0.325", "O 0.094 1.839 -1.332", "H -0.399 -1.459 -0.318", "H -2.786 -1.773 -0.483", "H -1.594 -0.621 -2.240", "H -2.582 2.276 -0.540", "H -0.938 1.691 1.177", "H 1.352 0.674 2.646", "H -1.440 -1.133 2.805", "H 3.082 -2.193 -1.488", "H 1.543 -2.290 -1.461", "H 1.803 0.250 0.637", "H 0.599 -0.577 2.156", "H 1.325 1.024 -0.742", "H 2.162 -0.393 -0.852", "H 0.227 2.794 -1.214", "H -0.028 1.719 -2.288"]}, "run_times": ["search by a learned potential (OrbMol-v2) plus a model of solvation, 2 runs (15 to 23 atoms): 392 to 1,455 s each on 16 vCPUs (AMD EPYC).", "convergence of saddles, with the descents to their ends, by B3LYP-D4 in C-PCM water, in PySCF (23 atoms): 503 s on 8 vCPUs (AMD EPYC).", "relaxation of the lowest candidates by B3LYP-D4 in C-PCM water, in PySCF, 2 runs (23 atoms): 361 to 404 s each on 8 vCPUs (AMD EPYC, Intel Xeon).", "vibrations by B3LYP-D4 in C-PCM water, in PySCF, 3 runs (23 atoms): 370 to 464 s each on 16 vCPUs (AMD EPYC, Intel Xeon).", "search by a learned potential (OrbMol-v2) plus a model of solvation, 4 runs (2 to 8 atoms): 11 to 25 s each on 4 vCPUs (AMD EPYC).", "relaxation of the lowest candidates by B3LYP-D4 in C-PCM water, in PySCF, 5 runs (2 to 15 atoms): 12 to 165 s each on 4 vCPUs (AMD EPYC, Intel Xeon).", "vibrations by B3LYP-D4 in C-PCM water, in PySCF, 5 runs (2 to 15 atoms): 4 to 311 s each on 4 vCPUs (AMD EPYC).", "def2-TZVPD single points in PySCF, in four functionals in SMD water, and in ωB97M-V also in C-PCM and a vacuum, 8 runs (2 to 23 atoms): 5 to 569 s each on 4 vCPUs (AMD EPYC)."]}